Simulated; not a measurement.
{"formula": "RbLi6SbO6", "space_group": "R-3m", "property": "electric field gradients and quadrupole couplings", "method": {"name": "r²SCAN", "program": "dft", "known_error": "In our tests on 74 crystals, 83 quadrupole couplings of various elements lay typically 10% from the measured ones, and within 25% four times in five, though small ones can be far off."}, "notes": ["The gradients are for atoms at rest. Vzz is the tensor's principal value of largest size. A coupling is the size of eQVzz/h, for the isotope's tabulated quadrupole moment Q (Stone, IAEA, INDC(NDS)-0833, 2021).", "Spin–orbit coupling is left out, which can move the gradients at and beside Sb. In our tests it moved some heavy elements' by next to nothing, and Bi's in Bi₂Se₃ by over half.", "The remaining notes are on the crystal's structure and ground state.", "The gap in r²SCAN is typically 20 to 30% too narrow, by our tests."], "values": {"sites": {"Rb": {"Vzz_1e21_V_per_m2": -5.88, "asymmetry": 0.0, "isotope": "87Rb", "quadrupole_coupling_size_MHz": 19.0, "highest_NQR_line_MHz": 9.48}, "Li": {"Vzz_1e21_V_per_m2": 0.22, "asymmetry": 0.29, "isotope": "7Li", "quadrupole_coupling_size_MHz": 0.214, "highest_NQR_line_MHz": 0.108}, "Sb": {"Vzz_1e21_V_per_m2": 3.04, "asymmetry": 0.0, "Vzz_axis": "along c", "isotope": "121Sb", "quadrupole_coupling_size_MHz": 39.9, "highest_NQR_line_MHz": 12.0}, "O": {"Vzz_1e21_V_per_m2": 8.06, "asymmetry": 0.12, "isotope": "17O", "quadrupole_coupling_size_MHz": 4.99, "highest_NQR_line_MHz": 1.49}}}, "structure": {"cell": {"a": 8.273, "c": 7.205}, "sites": [["Rb", "3a", 0, 0, 0], ["Li", "18g", 0.343, 0, 0.5], ["Sb", "3b", 0, 0, 0.5], ["O", "18h", 0.1182, 0.8818, 0.6532]], "relaxed_in": "r²SCAN", "starting_structure": "a calculated one, made by putting other elements into a structure from the Materials Project or the Crystallography Open Database and relaxing it with the learned potential PET-OMat"}, "ground_state": {"method": "r²SCAN", "program": "dft", "energy_above_hull_meV_per_atom": 0, "magnetic_order": "none"}, "notes_on_the_results": {"notes": ["By Löwdin's projections, Sb's p orbital along the axis of Vzz holds 0.61 electrons, and the two across it 0.62 each on average. These counts move charge from anions to cations, so they compare only between sites with like neighbours, and to about 0.03 electron. In our tests an imbalance of under 0.2 electron followed the gradient poorly."]}, "run_times": {"this_property": ["r²SCAN single point with electric field gradients (14 atoms, 7×7×7 k-mesh): 14 s on 4 vCPUs (Intel Xeon).", "r²SCAN single point (14 atoms, 7×7×7 k-mesh): 19 s on 4 vCPUs (Intel Xeon).", "Together these used 2.2 vCPU-minutes."]}}